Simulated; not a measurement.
{"property": "core-level binding energies and their shifts (XPS)", "surface": "amorphous Al₂O₃ with 7.2 F per nm²", "species": "Pt(MeCp)Me3 (trimethyl(methylcyclopentadienyl)platinum), adsorbed whole. 1 of its C is bonded to 1 Al of the surface.", "structure_from": "r²SCAN+rVV10 in our DFT code relaxed it, after a search with a learned potential. It's the lowest structure found in which the adsorbate stays whole, and its reactions, which may lead lower, weren't searched for. In that functional it lies at -1.16 eV from the clean slab and the free adsorbate.", "slab": "The slab was cut from a glass that the learned potential PET-MAD-S 1.6 quenched from the melt, and that r²SCAN+rVV10 relaxed to zero stress. Its lower part is held, and carries three split water molecules. That potential placed the water, and annealed the slab, and r²SCAN+rVV10 then chose among several forms. The top's F atoms took the places of the hydroxyls from four split water molecules. Here its cell has 36 Al, 53 O, 8 F, 22 H, Pt and 9 C in all, on 1.11 nm², which makes 0.90 of the added species per nm². This is one patch of 1.1 nm² of one glass, whose sites differ from each other and from other patches'. The clean face is metastable, as a rearranged form of a slab of 103 atoms lies about 1.2 eV lower in r²SCAN+rVV10.", "definition": "A binding energy is the energy that takes one electron out of that atom's core shell, with the other electrons relaxed and the nuclei held, as in the main line of an X-ray photoelectron spectrum (XPS). It counts from the clean face's vacuum level, with the substrate's own lines held where they are on the clean face, as spectra are aligned in practice. A measured spectrum counts from the sample's Fermi level, and so lies several eV lower, so it's the distances between the lines here, the substrate's included, that compare with one. A shift is this line less the other, so that a positive one is a higher binding energy. Its initial-state part is the change in the depth of the shell's Kohn–Sham level without a hole, and its final-state part is the rest, which is negative where the hole is better screened. Satellites, multiplets and vibrations are left out.", "method": "Plane-wave PAW DFT in VASP 6.6.1, in r²SCAN, HSE06 and PBEsol, all on that one structure, with a cutoff of 450 eV, real-space projectors, Gaussian smearing of 0.05 eV, the Γ point, and the Coulomb kernel cut off across the vacuum. The PAW files are Al_GW, O, F, H, Pt and C. Each energy is the difference of two self-consistent total energies, with and without the hole (ΔSCF). The hole is spherical and has no spin, and the rest of the core is frozen. The runs have no spin. The electron leaves the slab. Our own classical correction turns the thin slab, with a hole in every cell, into a thick solid with one hole. It treats the hole as a charge in a layered dielectric (after Komsa and Pasquarello, Phys. Rev. Lett. 110, 095505, 2013), whose permittivity is the slab's own answer to a field in r²SCAN. With a hole the bands' fillings are held, with few or no empty bands, so VASP's warnings of too few bands and of their order are expected. The energy is minimised until a step gains under 3 meV, or for at most 16 steps (twice, if those still gain over 30), in PBEsol from the ground state's orbitals, and then in each other functional from the last one's. That aims at the state which grows out of the ground state, though where the hole pulls an empty level down, electrons can drift into it. Charges are Bader's, from critic2, and count the hole's own. They're only a rough guide to a shift, since a hole makes its atom's basin swell, and the border between two atoms of one element moves easily. So a species' gain of Bader electrons overstates what the hole draws from the slab, most of all where its atom is bonded to the surface. A bond here is a distance within about 0.4 Å of the sum of two covalent radii.", "scale": "The calculation gives only differences, so each functional is made to match one measured line of each element, which no shift depends on: Pt 4f7/2 at 71.07 eV from the Fermi level in platinum (as given by NIST Technical Note 1289), with HSE06 made to match r²SCAN on Pt(MeCp)Me3 gas instead; C 1s at 290.84 eV in CH4 gas (as given by Wang and Chong, 2025); Al 2p3/2 at 72.7 eV from the Fermi level in aluminium (as given by Preobrajenski et al., 2021), with HSE06 made to match r²SCAN on AlCl3 gas instead; O 1s at 539.9 eV in H2O gas (as given by Ozaki et al., 2016). ", "known_errors": "Our lab check was on OH, water and small molecules on oxides, half of them on TiO₂. r²SCAN missed 14 measured shifts between two lines of one element in one sample by 0.30 eV on average, or 11% of their mean size (HSE06 by 0.31 eV and PBEsol by 0.29 eV), and by 1.1 at most, and had the right sign in 14 of the 14 of 0.2 eV or more. It missed 4 distances between lines of unlike elements by 0.34 eV on average, or 0.16% (HSE06 by 0.26 eV and PBEsol by 0.53 eV), and by 0.5 at most. That met our own marks. It had no case like this one, with such a species on this sort of substrate, so these values' errors may be larger. A transition metal's own line in a compound is less sure: r²SCAN missed 6 measured shifts of Ti, Cr, Fe and Co between gases by 0.45 eV on average, or 18% (HSE06 by 0.30 eV). The scale of Pt and Al is set in a metallic crystal, and carries over to other materials less well. On such scales r²SCAN's binding energies of gases were off from measurements by -0.1 to +0.1 eV for Sn, -1.2 to -0.3 eV for Ti, -1.1 to -0.3 eV for Cr, +0.3 to +0.4 eV for Fe and +0.2 to +0.9 eV for Co (at most 0.3%), and no other element was tested. A distance between such a line and another element's has that error too, and shifts between like compounds should be surer. On the molecules by which we chose the PAW files, r²SCAN's shifts differed on average from those of all-electron PySCF, whose whole core relaxes, by 0.03 eV for Pt (2%; 3 molecules; 0.05 eV in the final-state part alone), 0.05 eV for C (1%; 10 molecules; 0.03 eV in the final-state part alone), 0.15 eV for Al (6%; 6 molecules; 0.09 eV in the final-state part alone) and 0.03 eV for O (2%; 8 molecules; 0.05 eV in the final-state part alone). In tests on a few insulators and semiconductors, a line moved by 0.03 eV on average and 0.16 at most with the holes twice as far apart, at the same coverage (21 holes, in PBEsol); by 0.03 eV on average and 0.10 at most with a thicker slab (9 holes, in PBEsol); by 0.01 eV on average and 0.08 at most with a finer k-mesh (15 holes, in PBEsol); by 0.03 eV on average and 0.13 at most with a cutoff of 600 eV and exact projectors (9 holes, in r²SCAN). Between our thin slabs of one compound, the distance of the substrate's own lines from each other varies by up to about 0.4 eV (0.7 in SrTiO₃). No shift of a surface species from a free molecule was checked against measurements, and such a one also has the error of the face's vacuum level. The lines are for this coverage, and include the field of the species in the other cells. In three PBEsol tests outside metals, a quarter of the coverage moved a line by 0.14 to 0.37 eV, or 14 to 27% of the species' change to the vacuum level. A line also depends on its structure: bonds 0.02 Å shorter moved one molecule's Hf 4f by 0.22 eV.", "substrate": {"about": "Its own lines are of a hole on one atom near the clean slab's middle, which is only 5 Å under its outermost atoms, moved by their initial-state shifts to the mean of that element's atoms there.", "binding_energy_eV": {"Al 2p3/2": {"r²SCAN": 81.18, "HSE06": 81.2, "PBEsol": 80.92}, "O 1s": {"r²SCAN": 537.72, "HSE06": 537.72, "PBEsol": 537.74}}, "standard_deviation_of_those_atoms'_levels_in_r²SCAN_eV": {"Al": 0.41, "O": 0.36}, "electronic_permittivity_in_the_slab's_middle_in_r²SCAN": 2.7, "change_of_the_vacuum_level_from_the_clean_face's_in_r²SCAN_eV": -0.97}, "lines": [{"line": "Pt 4f7/2", "atom": "Pt1", "which_is": "Pt in Pt(MeCp)Me3, bonded to 8 C", "atoms_like_it_with_itself": 1, "bond_lengths_ang": {"C": "2.04 to 2.41"}, "height_over_the_clean_face's_outermost_heavy_atom_ang": 2.7, "binding_energy_eV": {"r²SCAN": 79.82, "HSE06": 79.82, "PBEsol": 79.46}, "shifts": [{"from": "free Pt(MeCp)Me3's Pt bonded to 8 C", "eV": {"r²SCAN": 0.82, "HSE06": 0.82, "PBEsol": 0.76}, "initial-state_part_in_r²SCAN_eV": 1.56, "final-state_part_in_r²SCAN_eV": -0.74}], "in_r²SCAN": {"bader_charge_without_and_with_the_hole_e": [0.49, 0.46], "species'_gain_of_bader_electrons_with_the_hole": 0.08, "correction_for_the_hole's_images_already_included_eV": 3.33}}, {"line": "C 1s", "atom": "C2", "which_is": "C in Pt(MeCp)Me3, bonded to H, 2 C and Pt, and to Al of the surface", "atoms_like_it_with_itself": 1, "bond_lengths_ang": {"H": [1.09], "C": [1.46, 1.46], "Pt": [2.41], "surface Al": [2.29]}, "height_over_the_clean_face's_outermost_heavy_atom_ang": 0.5, "binding_energy_eV": {"r²SCAN": 290.77, "HSE06": 290.87, "PBEsol": 290.84}, "shifts": [{"from": "free Pt(MeCp)Me3's C bonded to H, 2 C and Pt (the one at 289.97 eV in r²SCAN, 1.43, 1.43 and 2.33 Å from its heavy neighbours)", "eV": {"r²SCAN": 0.8, "HSE06": 0.81, "PBEsol": 0.75}, "initial-state_part_in_r²SCAN_eV": 1.56, "final-state_part_in_r²SCAN_eV": -0.76}], "in_r²SCAN": {"bader_charge_without_and_with_the_hole_e": [-0.42, -1.33], "species'_gain_of_bader_electrons_with_the_hole": 0.09, "correction_for_the_hole's_images_already_included_eV": 3.22}}, {"line": "C 1s", "atom": "C3", "which_is": "C in Pt(MeCp)Me3, bonded to H, 2 C and Pt", "atoms_like_it_with_itself": 3, "bond_lengths_ang": {"H": [1.08], "C": [1.41, 1.44], "Pt": [2.36]}, "height_over_the_clean_face's_outermost_heavy_atom_ang": 0.8, "binding_energy_eV": {"r²SCAN": 290.82, "HSE06": 290.93, "PBEsol": 290.86}, "shifts": [{"from": "free Pt(MeCp)Me3's C bonded to H, 2 C and Pt (the one at 290.01 eV in r²SCAN, 1.42, 1.43 and 2.33 Å from its heavy neighbours)", "eV": {"r²SCAN": 0.81, "HSE06": 0.82, "PBEsol": 0.72}, "initial-state_part_in_r²SCAN_eV": 1.54, "final-state_part_in_r²SCAN_eV": -0.73}], "in_r²SCAN": {"bader_charge_without_and_with_the_hole_e": [-0.2, -1.24], "species'_gain_of_bader_electrons_with_the_hole": 0.07, "range_of_the_like_atoms'_initial-state_shifts_from_this_one_eV": [-0.04, 0.17], "correction_for_the_hole's_images_already_included_eV": 3.24}}, {"line": "C 1s", "atom": "C4", "which_is": "C in Pt(MeCp)Me3, bonded to 3 C and Pt", "atoms_like_it_with_itself": 1, "bond_lengths_ang": {"C": [1.41, 1.46, 1.49], "Pt": [2.37]}, "height_over_the_clean_face's_outermost_heavy_atom_ang": 0.8, "binding_energy_eV": {"r²SCAN": 291.31, "HSE06": 291.45, "PBEsol": 291.38}, "shifts": [{"from": "free Pt(MeCp)Me3's C bonded to 3 C and Pt", "eV": {"r²SCAN": 0.78, "HSE06": 0.81, "PBEsol": 0.7}, "initial-state_part_in_r²SCAN_eV": 1.62, "final-state_part_in_r²SCAN_eV": -0.84}], "in_r²SCAN": {"bader_charge_without_and_with_the_hole_e": [-0.05, -1.18], "species'_gain_of_bader_electrons_with_the_hole": 0.07, "correction_for_the_hole's_images_already_included_eV": 3.24}}, {"line": "C 1s", "atom": "C5", "which_is": "C in Pt(MeCp)Me3, bonded to 3 H and Pt", "atoms_like_it_with_itself": 3, "bond_lengths_ang": {"H": [1.09, 1.09, 1.09], "Pt": [2.05]}, "height_over_the_clean_face's_outermost_heavy_atom_ang": 3.7, "binding_energy_eV": {"r²SCAN": 290.03, "HSE06": 290.05, "PBEsol": 290.07}, "shifts": [{"from": "free Pt(MeCp)Me3's C bonded to 3 H and Pt", "eV": {"r²SCAN": 0.75, "HSE06": 0.76, "PBEsol": 0.69}, "initial-state_part_in_r²SCAN_eV": 1.44, "final-state_part_in_r²SCAN_eV": -0.69}], "in_r²SCAN": {"bader_charge_without_and_with_the_hole_e": [-0.14, -1.05], "species'_gain_of_bader_electrons_with_the_hole": 0.07, "range_of_the_like_atoms'_initial-state_shifts_from_this_one_eV": [-0.01, 0.28], "correction_for_the_hole's_images_already_included_eV": 3.37}}, {"line": "C 1s", "atom": "C6", "which_is": "C in Pt(MeCp)Me3, bonded to 3 H and C", "atoms_like_it_with_itself": 1, "bond_lengths_ang": {"H": [1.09, 1.09, 1.09], "C": [1.49]}, "height_over_the_clean_face's_outermost_heavy_atom_ang": 0.9, "binding_energy_eV": {"r²SCAN": 291.0, "HSE06": 291.02, "PBEsol": 290.91}, "shifts": [{"from": "free Pt(MeCp)Me3's C bonded to 3 H and C", "eV": {"r²SCAN": 0.19, "HSE06": 0.19, "PBEsol": 0.11}, "initial-state_part_in_r²SCAN_eV": 1.0, "final-state_part_in_r²SCAN_eV": -0.81}], "in_r²SCAN": {"bader_charge_without_and_with_the_hole_e": [0.03, -1.12], "species'_gain_of_bader_electrons_with_the_hole": 0.06, "correction_for_the_hole's_images_already_included_eV": 3.2}}, {"line": "Al 2p3/2", "atom": "Al7", "which_is": "surface Al bonded to F and 4 O, and to C of the species", "atoms_like_it_with_itself": 1, "bond_lengths_ang": {"F": [1.82], "O": [1.83, 1.89, 1.92, 2.15], "species C": [2.29]}, "height_over_the_clean_face's_outermost_heavy_atom_ang": -1.7, "binding_energy_eV": {"r²SCAN": 81.38, "HSE06": 81.4, "PBEsol": 81.07}, "shifts": [{"from": "the substrate's own line", "eV": {"r²SCAN": 0.2, "HSE06": 0.21, "PBEsol": 0.14}, "initial-state_part_in_r²SCAN_eV": 0.64, "final-state_part_in_r²SCAN_eV": -0.44}], "in_r²SCAN": {"bader_charge_without_and_with_the_hole_e": [2.5, 2.76], "correction_for_the_hole's_images_already_included_eV": 3.06}}], "agreement_of_the_functionals": {"shifts_whose_sign_they_agree_on": 7, "shifts_whose_sign_they_disagree_on": 0, "their_mean_span": "0.08 eV, or 13% of the shifts' mean size"}, "clean_face's_top_atoms'_binding_energies_in_r²SCAN_eV": ["Al bonded to 2 F and 2 O, 1.0 Å deep: 81.18", "Al bonded to 2 F and 2 O, 2.4 Å deep: 81.94", "Al bonded to 2 F and 3 O, 1.5 Å deep: 81.08", "Al bonded to F and 4 O, 2.0 Å deep: 82.10", "Al bonded to 4 O and 2 F, 2.7 Å deep: 81.97", "Al bonded to 4 O, 2.9 Å deep: 80.53", "Al bonded to 4 O, 2.7 Å deep: 81.53"], "structure": {"about": "In Å, with z along the outward normal. The atoms with lines are numbered, and the rest of the species and the slab's nearest atoms follow.", "cell_ang": [[10.363, 0.0, 0.0], [-0.074, 10.699, 0.0], [0.0, 0.0, 27.0]], "atoms": ["Pt1 0.00 0.00 0.00", "C2 0.89 -0.69 -2.13", "C3 -1.39 -0.43 -1.86", "C4 -0.36 -1.39 -1.89", "C5 1.40 1.07 1.05", "C6 -0.53 -2.87 -1.75", "Al7 1.39 -0.81 -4.37", "C -0.82 0.88 -2.00", "C 0.57 0.74 -2.10", "H 1.87 -1.10 -1.90", "H -1.51 -3.11 -1.34", "H 0.23 -3.30 -1.10", "H -0.43 -3.36 -2.72", "H -2.44 -0.66 -1.76", "H -1.36 1.81 -2.06", "H 1.28 1.55 -2.24", "C 0.26 -1.50 1.38", "H -0.55 -2.23 1.25", "H 0.24 -1.13 2.41", "H 1.22 -1.97 1.19", "C -1.35 0.75 1.34", "H -2.17 0.04 1.44", "H -1.70 1.70 0.95", "H -0.89 0.91 2.32", "H 1.17 2.13 0.97", "H 1.43 0.78 2.10", "H 2.37 0.87 0.59", "F 2.77 0.28 -3.92", "O -0.08 -1.81 -4.79", "O 2.46 -2.36 -4.37", "O 0.24 0.61 -4.99", "O 2.37 -0.54 -6.26", "F 1.97 3.46 -3.01", "O 0.56 -4.76 -4.70", "F -2.75 -7.88 -4.09", "Al -1.11 -0.49 -5.41", "F 2.05 -4.65 -2.64", "Al 3.71 0.50 -5.44", "Al 3.29 -2.16 -6.06", "Al 0.39 -3.28 -5.59", "Al 0.81 2.03 -5.83", "O -2.78 0.07 -4.93", "F -1.98 -5.43 -4.72", "O 1.80 -3.21 -6.67", "O 4.67 -1.02 -5.30", "O 2.59 2.07 -5.83", "Al 3.17 -3.82 -3.64"]}, "run_times": ["the ground state of a slab in VASP, in PBEsol and then r²SCAN and then HSE06, with its answer to a field (129 atoms): 1,139 s on 16 vCPUs (AMD EPYC).", "a core hole of a slab in VASP, in PBEsol and then r²SCAN and then HSE06, 7 runs (129 atoms): 521 to 1,087 s each on 16 vCPUs (AMD EPYC, Intel Xeon)."]}